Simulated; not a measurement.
{"formula": "GeSi7", "space_group": "P-43m", "property": "Seebeck coefficient against doping and temperature", "of": {"carriers": "electrons"}, "method": {"name": "Boltzmann equation at a constant relaxation time, on HSE06's bands with spin–orbit coupling, as our own script fitted them to its levels and r²SCAN's", "program": "The DFT code and BoltzTraP2 26.3.1", "known_error": "In our tests on 16 doped crystals with gaps under 1 eV in r²SCAN, it missed 66 measured coefficients by 20 μV/K in the median, and nine in ten by under 70."}, "notes": ["BoltzTraP2 interpolated the bands from 174 k-points that symmetry leaves distinct, and misses further points near the edges by about 1 meV.", "Each mass is that of one parabolic band with as many electrons and the same conductivity or Seebeck coefficient. Those are of the electrons alone, and count the undoped crystal's own among them.", "While one sign of carrier conducts, the coefficient depends on how the relaxation time changes with energy, and not on its length. The second set of values has scattering in proportion to the density of states, which in doped crystals missed measurements by more, nearly always falling short, and sometimes had the wrong sign.", "Doping only moves the Fermi level in the static crystal's bands, which is crude at 10²¹ per cm³. Phonon drag and polarons are left out, and whether the crystal can be so doped or so heated isn't calculated."], "caution": "Some of these results are doubtful; see the notes after them.", "values": {"net_doping_per_cm3": [1e+18, 1e+19, 1e+20, 1e+21], "seebeck_coefficient_microvolt_per_K": {"300 K": [-372, -197, -106, -45], "600 K": [-528, -337, -181, -85], "900 K": [-548, -423, -245, -120]}, "seebeck_coefficient_with_scattering_by_density_of_states_microvolt_per_K": {"300 K": [-286, -110, -44, -17], "600 K": [-407, -218, -92, -34], "900 K": [-460, -298, -140, -57]}, "conductivity_over_relaxation_time_1e18_per_ohm_m_s": {"300 K": [0.068, 0.64, 5.4, 54], "600 K": [0.058, 0.57, 5.5, 55], "900 K": [0.061, 0.56, 5.5, 56]}, "undoped_seebeck_coefficient_microvolt_per_K": {"600 K": 182, "900 K": 141}, "undoped_seebeck_coefficient_with_scattering_by_density_of_states_microvolt_per_K": {"600 K": -267, "900 K": -99}, "undoped_conductivity_over_relaxation_time_1e18_per_ohm_m_s": {"600 K": 0.00055, "900 K": 0.025}, "undoped_carriers_of_each_sign_per_cm3": {"600 K": 4000000000000000.0, "900 K": 1.9e+17}, "fermi_level_above_the_conduction_band_bottom_eV": {"300 K": [-0.04, 0.03, 0.15, 0.43], "600 K": [-0.16, -0.04, 0.12, 0.42], "900 K": [-0.31, -0.13, 0.07, 0.4]}, "conductivity_mass_in_electron_masses": {"300 K": [0.41, 0.44, 0.52, 0.52], "600 K": [0.48, 0.49, 0.52, 0.51], "900 K": [0.5, 0.5, 0.51, 0.5]}, "seebeck_mass_in_electron_masses": {"300 K": [0.39, 0.43, 0.83, 1.5], "600 K": [0.65, 0.68, 0.87, 1.5], "900 K": [0.88, 0.9, 1.0, 1.5]}, "highest_power_factor_over_relaxation_time_1e10_W_per_m_K2_s": {"300 K": 11, "600 K": 40, "900 K": 81}, "doping_at_that_power_factor_per_cm3": {"300 K": 1e+21, "600 K": 1e+21, "900 K": 1e+21}, "seebeck_coefficient_at_that_power_factor_microvolt_per_K": {"300 K": -45, "600 K": -85, "900 K": -120}, "with_a_coefficient_of_at_least_100_microvolt_per_K": {"highest_power_factor_over_relaxation_time_1e10_W_per_m_K2_s": {"300 K": 6.3, "600 K": 28}, "doping_at_that_power_factor_per_cm3": {"300 K": 1e+20, "600 K": 5e+20}, "seebeck_coefficient_at_that_power_factor_microvolt_per_K": {"300 K": -100, "600 K": -100}}, "gap_of_these_bands_eV": 0.94}, "structure": {"cell": {"a": 5.469}, "sites": [["Ge", "1a", 0, 0, 0], ["Si", "3c", 0, 0.5, 0.5], ["Si", "4e", 0.2525, 0.2525, 0.2525]], "relaxed_in": "r²SCAN", "starting_structure": "a calculated one from the Materials Project"}, "ground_state": {"method": "r²SCAN", "program": "dft", "energy_above_hull_meV_per_atom": 4, "magnetic_order": "none"}, "notes_on_the_results": {"notes": ["The bands are r²SCAN's, corrected by a fit to HSE06's own levels at 56 k-points. Near the edges the fit misses a point that is left out of it by about 2 meV, on average.", "The bands have a gap of 0.94 eV, against a gap of 0.56 eV in r²SCAN with spin–orbit coupling.", "Within 0.3 eV of their bottom, the conduction bands have minima at Γ (one valley).", "The undoped crystal's own electrons and holes change the coefficient by 10 μV/K or more up to 10¹⁸ per cm³ at 900 K, and the second set's often at heavier doping and lower temperature too. Those values hang on the gap, and on giving electrons and holes the same relaxation time.", "The undoped values hang on the gap, and the coefficient above all on the assumption that electrons and holes have the same relaxation time. At 600 and 900 K the two sets disagree even in its sign, so the bands alone don't settle it. At 600 K they hold only for a perfect crystal, since a real one's defects can outnumber so few carriers. At 300 K the gap is too wide for the sums to give them.", "The highest power factor is sought among the dopings of 10¹⁷ to 10²¹ per cm³ that give the coefficient the carriers' own sign, and leave the Fermi level within 0.5 eV of the gap. At 300, 600 and 900 K it is still rising at one of those limits. At 300 and 600 K its coefficient is under 100 μV/K in size, so the carriers' own conduction of heat would leave a poor thermoelectric.", "The remaining notes are on the crystal's structure and ground state.", "At its size, the gap in r²SCAN is typically 20 to 40% too narrow, by our tests, and can be under half the real one."]}, "run_times": {"this_property": ["r²SCAN+SOC single point with band energies, 2 runs (8 atoms, 108 k-points): 12 s (bands at 8 k-points) and 18 s (bands at 19 k-points) on 4 vCPUs (AMD EPYC).", "r²SCAN+SOC single point with band energies, 3 runs (8 atoms, 108 k-points): from 10 s (bands at 52 k-points) to 15 s (bands at 80 k-points) on 16 vCPUs (AMD EPYC), summing to 38 s.", "Gaussian-process model of a hybrid's correction to the bands, 3 runs: 1 to 2 s each on 4 vCPUs, summing to 5 s.", "HSE06+SOC single point with band energies, 2 runs (8 atoms, 54 k-points, light settings): 93 s (bands at 20 k-points) and 2.1 min (bands at 28 k-points) on 16 vCPUs (AMD EPYC).", "BoltzTraP2, band interpolation and Boltzmann transport (8 atoms, 18 bands, 174 irreducible k-points): 7 s on 4 vCPUs (AMD EPYC).", "BoltzTraP2, band interpolation and search for valleys (8 atoms, 18 bands, 174 irreducible k-points): 11 s on 4 vCPUs (AMD EPYC).", "Together these used 72 vCPU-minutes."]}}